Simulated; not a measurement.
{"formula": "BaHo2ZnO5", "space_group": "Pnma", "property": "the electronic and static permittivities, Born charges and optical vibrations at Γ", "method": {"name": "the dielectric response, starting from the crystal as relaxed in HSE06", "program": "our DFT code", "run_in": "HSE06", "by_quantity": ["birefringence: HSE06, of the electrons alone, at long wavelengths; in size", "refractive index: HSE06, of the electrons alone, at long wavelengths"], "in_general": "Perturbation theory gives the electronic permittivity and, except in most magnets, the Born charges. Where it can't take the ground state's functional, another stands in. Harmonic vibrations give the ions' part. Against measurements, r²SCAN's electronic permittivity was typically 5% off (HSE06's 2%), at worst 31% high or 66% low, and the top frequency 3%. Across 120 crystals, r²SCAN's static permittivity was typically 4% off below 20, and 21% above. Our DFT code gives the electrons' response and force constants. A repeat uses VASP. Our own scripts take slopes where runs give only forces or Berry phases, impose symmetry and sum rules, find the modes, and apply Gonze and Lee's formulas.", "caveats": ["Our DFT code calculated the response to a field and the vibrations at Γ by perturbation theory in HSE06, for the relaxed crystal. The force constants come from a coarser k-mesh than usual, and are corrected by the change that r²SCAN shows between the two. The field's k-mesh was a little too coarse. So the response is corrected by two thirds of the change that r²SCAN shows from that mesh to a converged one, since HSE06's electronic permittivity changed by about that share in our tests.", "Our PAW files hold the 4f electrons of Ho in the core, as those of a trivalent ion, so its 4f moments and levels are left out unless a method treats that shell by name."]}, "structure": {"cell": {"a": 12.265, "b": 5.675, "c": 7.042}, "sites": [["Ba", "4c", 0.101, 0.25, 0.0775], ["Ho", "4c", 0.2081, 0.25, 0.6197], ["Ho", "4c", 0.4258, 0.25, 0.8998], ["Zn", "4c", 0.3498, 0.25, 0.309], ["O", "4c", 0.3995, 0.25, 0.5755], ["O", "8d", 0.0663, 0.5017, 0.6634], ["O", "8d", 0.2248, 0.0007, 0.3587]], "relaxed_in": "HSE06", "starting_structure": "a measured one from the Crystallography Open Database"}, "values": {"electronic_permittivity": 3.99, "static_permittivity": 19.7, "refractive_index": 1.998, "birefringence": 0.016, "lowest_optical_vibration_at_Γ_in_cm⁻¹": 52, "highest_vibration_at_Γ_without_the_longitudinal_shift_in_cm⁻¹": 615, "highest_vibration_at_Γ_with_the_longitudinal_shift_in_cm⁻¹": 615}, "notes_on_the_results": {"notes": ["Our DFT code calculated the response to a field and the vibrations at Γ by perturbation theory in HSE06, for the relaxed crystal. The force constants come from a coarser k-mesh than usual, and are corrected by the change that r²SCAN shows between the two. The field's k-mesh was a little too coarse. So the response is corrected by two thirds of the change that r²SCAN shows from that mesh to a converged one, since HSE06's electronic permittivity changed by about that share in our tests. Uncorrected, its mean is 3.95.", "Electronic permittivity ε∞, with the ions held: 4.02 along a, 4.00 along b and 3.96 along c, with a mean of 3.99. Well below the gap and above the vibrations, the mean gives a refractive index of 1.998, and the birefringence is 0.016.", "Born charges in e, as means over directions, with their range over an element's sites: Ba +2.77, Ho +3.67 to +3.78, Zn +2.10, O −2.49 to −2.43.", "Static permittivity, with the ions free and the cell held: 18.5 along a, 21.5 along b and 19.1 along c, with a mean of 19.7. Of the 15.7 that the ions add to the mean, 1.93 comes from the vibration at 216 cm⁻¹ (kinetic energy 87% O and 12% Zn), 1.89 from that at 273 cm⁻¹ (76% O, 13% Ho and 10% Zn) and 1.87 from that at 294 cm⁻¹ (78% O and 18% Zn). The lowest vibration that adds 0.1 or more is at 69 cm⁻¹ (72% Ba and 24% Ho), and adds 0.22. The polar vibrations' mean frequency, weighted by what each adds and taken over inverse squares, is 151 cm⁻¹.", "Optical vibrations at Γ, without the longitudinal shift, run from 52 to 615 cm⁻¹, and number 105. The lowest one's kinetic energy is 52% Ho, 20% Ba and 20% O, and the highest one's 99% O. With the field that a long polar wave brings, the polar vibrations reach 613 cm⁻¹ at most, so the highest frequency is still the 615 of one that isn't polar."]}, "run_times": {"this_calculation": ["Our DFT code, HSE06 DFPT Γ-point phonons with their ground state (36 atoms, 8 k-points): 52 min on 16 vCPUs (AMD EPYC).", "Our DFT code, r²SCAN DFPT Γ-point phonons with their ground state, 2 runs (36 atoms): 5.2 min (8 k-points) and 8.5 min (24 k-points) on 16 vCPUs (AMD EPYC).", "Our DFT code, HSE06 single point (36 atoms, 6 k-points): 92 s on 16 vCPUs (AMD EPYC).", "Our DFT code, HSE06 DFPT permittivity and Born charges with their ground state (36 atoms, 6 k-points): 11 min on 16 vCPUs (AMD EPYC).", "Our DFT code, r²SCAN DFPT permittivity and Born charges with their ground state, 2 runs (36 atoms): 78 s (6 k-points) and 4.1 min (24 k-points, 96-point k-mesh for the field's response in a reduced basis) on 16 vCPUs (AMD EPYC).", "Together these used 22 vCPU-hours."]}}